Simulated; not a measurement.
{"formula": "La2PdPt3Ge4", "space_group": "P-4m2", "property": "orbital make-up of the electronic states", "method": {"name": "r²SCAN, with Löwdin's projections of the states", "program": "our DFT code", "known_error": "In our tests on 61 crystals, our DFT code and VASP agreed within 0.05 eV on a centre and 1 point on a share nine times in ten, but another choice of orbitals often changes a share by 10 to 60% of itself, and typically moves a centre by 0.1 eV, or by 0.3 for an early metal's d and 0.7 for a metal's p."}, "notes": ["Our DFT code projects the states on free atoms' orbitals, made orthogonal by Löwdin's method, and our own script averages over energy, so counts and shares are approximate.", "A shell's centre is the mean energy of the middle 80% of its filled states, over all its element's atoms, and its marks are the means around their 10% and 90% points. Its count includes its share of the bonds, so a formally empty shell has one too.", "Energies are from the Fermi level, and states are counted down to −12 eV, or −17 for La 5d, Ge 4s and Ge 4p. A shell may have gaps between its marks, so its centre is a mean and needn't be a level. Weight in a distant band can pull a mark far out, and the centre too.", "Densities of states are of both spins, and are converged to about 5%, except beside narrow peaks and in dips. Those at the Fermi level are averaged over about 0.1 eV, so beside a steep edge they take in its tail.", "The rest of the states lies in shells that aren't named, such as most elements' outer s, or in no orbital, as between the atoms. Most metals' empty p shells aren't projected on, so their neighbours' counts and shares take in part of that weight.", "The d shell of La is wide enough to take in part of the neighbours' states, so its weight in the filled states and at the Fermi level can be too high.", "The f shell of La is empty in the free atom, so its count is mixed in from other states, and its weight in the filled states and at the Fermi level depends much on the projection.", "These states are calculated without spin–orbit coupling, which would split Pt 5d."], "structure": {"cell": {"a": 4.417, "c": 9.971}, "sites": [["La", "2g", 0, 0.5, 0.2548], ["Pd", "1a", 0, 0, 0], ["Pt", "1b", 0.5, 0.5, 0], ["Pt", "2g", 0, 0.5, 0.6211], ["Ge", "1c", 0.5, 0.5, 0.5], ["Ge", "1d", 0, 0, 0.5], ["Ge", "2g", 0, 0.5, 0.8719]], "relaxed_in": "r²SCAN", "starting_structure": "a calculated one from the Alexandria database"}, "values": {"filled_shells": {"La 5d": {"electrons_per_atom": 2.1, "centre_eV": -2.78, "lower_mark_eV": -8.2, "upper_mark_eV": -0.3}, "La 4f": {"electrons_per_atom": 0.2, "centre_eV": -2.18, "lower_mark_eV": -5.7, "upper_mark_eV": -0.3}, "Pd 4d": {"electrons_per_atom": 9.2, "centre_eV": -3.42, "lower_mark_eV": -5.0, "upper_mark_eV": -1.8}, "Pt 5d": {"electrons_per_atom": 8.9, "centre_eV": -3.97, "lower_mark_eV": -5.8, "upper_mark_eV": -2.1}, "Ge 4s": {"electrons_per_atom": 1.4, "centre_eV": -9.12, "lower_mark_eV": -10.8, "upper_mark_eV": -2.9}, "Ge 4p": {"electrons_per_atom": 2.8, "centre_eV": -3.61, "lower_mark_eV": -6.3, "upper_mark_eV": -0.6}}, "states_at_the_fermi_level_per_eV_per_atom": 0.51, "mean_states_per_eV_per_atom_in_ranges_from_the_fermi_level": {"−1.5 to 0 eV": 0.51, "−0.3 to 0 eV": 0.48, "0 to 0.3 eV": 0.5, "0 to 1.5 eV": 0.36}, "shares_at_the_fermi_level_percent": {"Ge 4p": 31, "La 5d": 27, "Pt 5d": 19, "Pd 4d": 7, "Ge 4s": 5, "La 4f": 4, "the rest": 6}, "states_at_the_fermi_level_per_eV_per_atom_of_its_element": {"La 5d": 0.68, "La 4f": 0.097, "Pd 4d": 0.36, "Pt 5d": 0.33, "Ge 4s": 0.065, "Ge 4p": 0.4}}, "ground_state": {"method": "r²SCAN", "program": "our DFT code", "energy_above_hull_meV_per_atom": 0, "magnetic_order": "none"}, "notes_on_the_results": {"notes": ["Within 1.5 eV of the Fermi level the density of states, per eV and atom and averaged over about 0.1 eV, is highest (0.68) at −0.80 eV. Within 1.5 eV of the Fermi level it is lowest (0.26) at +1.40 eV."]}, "run_times": {"this_property": ["Our DFT code, r²SCAN single point with density of states (10 atoms, 256 k-points, 1,575-point k-mesh for the density of states): 36 s on 16 vCPUs (AMD EPYC)."]}}